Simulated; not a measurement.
{"formula": "Ag3BiSe4", "space_group": "I-42m", "property": "electron–phonon coupling and superconductivity", "method": {"name": "Harmonic phonons and their coupling to the electrons by linear response in PBEsol, with spin–orbit coupling, and then the isotropic Eliashberg equations, with an assumed μ* of 0.13, the conventional value (arXiv:cond-mat/9604124), which we take at the phonons' root mean square energy", "program": "dft", "known_error": "In our tests on 11 heavy superconductors it gave 0.4 to 3.4 times the measured transition temperatures, and typically 0.8 times."}, "notes": ["The mesh of phonons stands for a supercell 12 Å wide. The electrons' smearing of 0.4 eV, with which the phonons were calculated, can hide a weak charge-density wave. For the sums over the Fermi surface, the phonons and their coupling were interpolated onto a much denser mesh.", "Our own script gets the gap at 0 K, which is Δ and not 2Δ, from the isotropic transition by Mitrović's fit, the coherence length from that gap, and the penetration depth from λ and the plasma energy, as means over directions for a crystal without defects.", "It's in PBEsol since we don't run r²SCAN's linear response with spin–orbit coupling."], "caution": "Some of these results are doubtful; see the notes after them.", "structure": {"cell": {"a": 6.072, "c": 12.057}, "sites": [["Ag", "2a", 0, 0, 0], ["Ag", "4d", 0, 0.5, 0.25], ["Bi", "2b", 0, 0, 0.5], ["Se", "8i", 0.2429, 0.2429, 0.1294]], "relaxed_in": "r²SCAN+rVV10", "starting_structure": "a calculated one from the Alexandria database"}, "values": {"electron_phonon_coupling_lambda": 0.6, "lambda_by_the_element_that_moves": {"Ag": 0.26, "Bi": 0.1, "Se": 0.24}, "three_lowest_branches_share_of_lambda_percent": 33, "most_strongly_coupled_share_of_the_zone_that_gives_half_of_lambda_percent": 44, "superconducting_temperature_K": 0.84, "superconducting_temperature_at_other_mu_star_K": {"0.10": 1.2, "0.16": 0.54}, "superconducting_temperature_anisotropic_K": 0.88, "superconducting_temperature_by_mcmillans_formula_K": 1.0, "superconducting_temperature_by_allen_and_dynes_formula_K": 1.0, "superconducting_gap_meV": 0.13, "london_penetration_depth_nm": 110, "coherence_length_nm": 350, "sommerfeld_coefficient_with_phonon_enhancement_mJ_per_K2_per_mol_of_formula_units": 15, "states_of_both_spins_at_fermi_level_per_eV_per_atom": 0.5, "plasma_energy_eV": 2.4, "root_mean_square_fermi_speed_1e6_m_per_s": 0.34, "coupling_weighted_logarithmic_mean_phonon_energy_meV": 5.4, "coupling_weighted_root_mean_square_phonon_energy_meV": 9.4, "lambda_times_mean_square_phonon_energy_meV2": 53, "phonon_energy_below_which_half_of_lambda_lies_meV": 4.3, "highest_phonon_energy_meV": 22}, "ground_state": {"method": "r²SCAN+rVV10", "program": "dft", "energy_above_hull_meV_per_atom": 148, "magnetic_order": "none"}, "notes_on_the_results": {"notes": ["The values aren't for the structure given, but for the one to which it relaxes again in PBEsol without dispersion forces or spin–orbit coupling, where its volume is 1.7% smaller.", "The anisotropic transition temperature is from equations that let the gap vary over the Fermi surface, and follow the density of states away from the Fermi level. At a quarter of that temperature, the middle 90% of the states at the Fermi level have gaps of 0.102 to 0.152 meV, a spread of 37% of their mean. With a transition under 1 K, that spread is unsure, and isn't among the values.", "With an eighth of the points on the mesh for the Fermi surface, λ comes out within 1%, and the transition within 0.1 K. The full mesh's density of states is within 3% of the converged one. The phonons' own mesh wasn't refined. The phonons were calculated directly at none of the wavevectors that would double the primitive cell, so an instability there could be missed.", "The remaining notes are on the crystal's structure and ground state.", "Another structure of this formula, one from Alexandria in space group C2/m, lies 121 meV per atom below the crystal."]}, "run_times": {"this_property": ["PBEsol single point, 2 runs (8 atoms): 10 s (75 k-points) and 19 s (432 k-points) on 4 vCPUs (Intel Xeon).", "PBEsol relaxation (8 atoms, 200 k-points, 5 steps): 28 s on 4 vCPUs (Intel Xeon).", "PBEsol+SOC DFPT electron–phonon coupling with its ground state, Boltzmann resistivity and Eliashberg equations (8 atoms, 243 k-points, 9-point q-mesh, 4,608-point fine k- and q-mesh): 1.8 h on 60 vCPUs (Intel Xeon).", "Together these used 105 vCPU-hours."]}}